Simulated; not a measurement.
{"defect": "a vacancy of Si", "place": "0.7 Å into the Si from interface 1, the (001) interface of Ge under Si", "stack": "Ge on Si(001)", "series": ["the Si vacancy in a stack of Ge on Si(001), by its depth at interface 1, the (001) interface of Ge under Si"], "model": "The clean cell has 240 atoms and is 12.2 × 12.2 Å in the plane. It repeats 17 Å of Ge and 16 Å of Si, with no vacuum. The cell is a coherent (001) superlattice of 17 Å of Ge and 16 Å of Si, with Si's r²SCAN lattice constant in the plane (a = 5.444 Å). The Ge is compressed by 4.1%. It was built from the ideal lattices, and r²SCAN relaxed its atoms and its period.", "method": "Plane-wave PAW DFT in our DFT code, with waves that fade out about a cutoff of 510 eV and end at 561, the one k-point (¼, ¼, ¼) and 0.01 eV of Gaussian smearing. The meta-GGA r²SCAN and the screened hybrid HSE06 each relaxed all the atoms, at a fixed lattice. The learned potential PET-MAD, which knows no charge, relaxed 66 starts near this site and proposed 20 forms. Rough neutral single points, and then the relaxed states' orbitals, suggested which charges could be stable with the Fermi level between about -1.0 and 1.1 eV on HSE06's scale below. No charge past ±4 was tried, nor past ±2 in a cell that differs from the clean one only by an O atom or an added H. r²SCAN relaxed the likeliest forms, and some that were built by rule, with the charge +2, +1, 0, −1, −2, −3 or −4. In each charge that it held, it also relaxed any new form among the lowest two that another learned potential found from those forms and 32 or more distortions. That search had two rounds, whose starts and forms are counted together, repeats included. The second had more and other distortions, and handed up to twice as many forms to r²SCAN. HSE06 relaxed the lowest of them and further starts, with the charge 0, −1, −2 or −3. Each charge's lowest state was then solved again, in every functional, with a free spin and a search for lower electronic states. A charge counts only if it stays at the defect. Its periodic images are removed by this study's own solution of Komsa and Pasquarello's model, with a Gaussian charge and a fitted dipole between layers of calculated permittivity, lined up at the far atoms. As a check, HSE06 relaxed each state again in a cell of twice the area, without that search. A layer's band edges are calculated apart, in the same functional on a k-mesh, and lined up by the potential at its inner atoms. They are the bulk material's, and lack a thin layer's confinement, though a monolayer's are those of the lone sheet. A crystal's have r²SCAN's shift from spin–orbit coupling, which nothing else has, and a glass's lie in the tails of its bands. No energy has vibrations or temperature.", "known_errors": "Against 10 measured levels of dangling bonds at Si and SiC under SiO₂, HSE06 was 0.58 eV off on average (28% of the gap). That failed our check, as it did no better between like cases than predicting no change. On Si its +1/0 levels were on average 0.31 eV too low (28%), and its 0/−1 levels 0.13 eV too high (12%). On SiC those of a C adatom over a second-layer C, which may not be the measured centre, were 2.01 eV too high (62%). Against 46 measured levels of main-group defects in bulk crystals, placed in the middle of such stacks' channels, HSE06 gave a value for 43, and was 0.13 eV off on average (7% of the gap). That missed our marks, but beat predicting no change between like cases. Against 24 measured levels of transition metals placed likewise, HSE06 was 0.18 eV off on average (13% of the gap). That passed our check. Against 7 measured valence offsets of heterojunctions, HSE06 was 0.12 eV off on average (23% of their size). That missed our marks, but beat predicting no change between like cases. HSE06's isotropic hyperfine couplings were a median of 22% from 9 measured ones. That missed our marks, but beat predicting no change between like cases. This stack's HSE06 barrier for holes from Ge into Si, as a mean over its interfaces, is 0.19 eV (24%) over the median of 2 laboratories' measurements. A 4×4 k-mesh moved r²SCAN's formation energies of seven defects by up to 0.03 eV (about 1%) in a stack on Si that is 12 Å wide, and a Si vacancy's by 0.18 eV (about 5%) in one of 11 Å. The search for forms had one round unless the method says two, and it can miss a lower one, above all in a glass. After one round, a harder search put some charge over 0.1 eV lower in r²SCAN in 18 of 70 random defects, by 0.55 eV on average (19% of those formation energies) and up to 1.3. After two, a third round did so in 8 of 50 others, by 0.47 eV on average (23% of those formation energies) and up to 1.0. A state with fewer than two unpaired electrons had our DFT code's light search for lower electronic states, and its standard one lowered none of 180 such states. In 139 defects, VASP's r²SCAN levels on the same structures differed by 0.02 eV on average (0.8% of the first layer's HSE06 gap).", "notes": ["In r²SCAN charge 0 lies 0.76 eV lower, by its relaxation alone, once the defect has moved to a site nearby, which isn't counted here.", "In r²SCAN charge −1 lies 0.65 eV lower, by its relaxation alone, once the defect has moved to a site nearby, which isn't counted here.", "In r²SCAN charge −2 lies 0.58 eV lower, by its relaxation alone, once the defect has moved to a site nearby, which isn't counted here.", "In HSE06 the conduction band of Si reaches into the gap of Ge, to 0.16 eV, so a level or a Fermi level over that lies in that band.", "At a level outside the gap of Ge, one of the two charges would in time give its carrier to those bands. It stays at the defect here, since this thin cell's gap is wider or its own atoms hold it.", "In r²SCAN charge −2 has another spin than in HSE06."], "conventions": "Edges, levels and orbitals count from each functional's own valence edge of Ge, where that layer comes nearest to the defect. A formation energy has the Fermi level there, and exchanges atoms with Si. A solid element has its r²SCAN structure, a dense k-mesh, and no spin unless it's Cr, Mn, Fe, Co or Ni. Atoms keep their numbers in the clean stack. The near atoms' places count from the defect's centre, with z across the layers. Each is at its periodic image nearest that, so a bond may cross the cell's edge. An IAO charge is an atom's charge in our DFT code's intrinsic atomic orbitals. A distortion includes any shift of whole layers against each other, which so small a cell can exaggerate.", "the_site_in_the_clean_stack_in_HSE06": {"atoms": [{"atom": "Si125", "bonds_angstrom": ["Si 2.353", "Si 2.353", "Ge 2.383", "Ge 2.383"], "bond_angles_degrees": [107.8, 109.8, 109.8, 109.8, 109.8, 109.8], "iao_charge": 0.04}], "distances_between_its_neighbours_angstrom": [3.85, 3.85, 3.87, 3.87, 3.88, 3.88]}, "band_edges_eV": {"HSE06": {"Ge": {"valence": 0.0, "conduction": 0.45}, "Si": {"valence": -0.96, "conduction": 0.16}}, "HISS": {"Ge": {"valence": 0.0, "conduction": 0.66}, "Si": {"valence": -1.03, "conduction": 0.38}}, "TASK": {"Ge": {"valence": 0.0, "conduction": 0.56}, "Si": {"valence": -0.94, "conduction": 0.07}}, "r²SCAN": {"Ge": {"valence": 0.0, "conduction": 0.18}, "Si": {"valence": -0.9, "conduction": -0.15}}, "G₀W₀ from HSE06, in the bulk crystal, on HSE06's scale, with no like correction to the defect's levels": {"known_error": "G₀W₀'s edges aren't shown to be better than the hybrids'.", "Ge": {"valence": -0.54, "conduction": 0.08}, "Si": {"valence": -1.51, "conduction": -0.11}}}, "lowest held charges as the Fermi level rises through the gap of Ge": {"HSE06": ["−1", "−2"], "HISS": ["−1", "−2"], "TASK": ["−1", "−2"], "r²SCAN": ["−2"]}, "charge_transition_levels": [{"charges": "0/−1", "eV": {"HSE06": -0.15, "HISS": -0.05, "TASK": -0.19, "r²SCAN": -0.28}, "against Ge": {"under the valence edge": ["HSE06", "HISS", "TASK", "r²SCAN"]}, "in_HSE06": {"both_charges_can_be_the_lowest": true, "mass_weighted_distortion_angstrom_root_u": 2.7, "from the edges of Ge, eV": {"over_valence": -0.15, "under_conduction": 0.6}, "from the edges of Si, eV": {"over_valence": 0.81, "under_conduction": 0.31}, "at the fixed atoms of charge 0": {"vertical_level_eV": 0.01, "relaxation_energy_eV": 0.16}, "at the fixed atoms of charge −1": {"vertical_level_eV": -0.27, "relaxation_energy_eV": 0.11}, "eV in a cell of twice the area": -0.12}}, {"charges": "−1/−2", "eV": {"HSE06": 0.17, "HISS": 0.36, "TASK": 0.1, "r²SCAN": -0.06}, "against Ge": {"in the gap": ["HSE06", "HISS", "TASK"], "under the valence edge": ["r²SCAN"]}, "in_HSE06": {"both_charges_can_be_the_lowest": true, "mass_weighted_distortion_angstrom_root_u": 2.9, "from the edges of Ge, eV": {"over_valence": 0.17, "under_conduction": 0.27}, "from the edges of Si, eV": {"over_valence": 1.13, "under_conduction": -0.01}, "at the fixed atoms of charge −1": {"vertical_level_eV": 0.3, "relaxation_energy_eV": 0.13}, "at the fixed atoms of charge −2": {"vertical_level_eV": 0.04, "relaxation_energy_eV": 0.13}, "eV in a cell of twice the area": 0.16}}], "U = E(q+1) + E(q−1) − 2E(q), in eV, by q": {"−1": {"HSE06": 0.32, "HISS": 0.41, "TASK": 0.29, "r²SCAN": 0.23}}, "charge_states": [{"charge": "0", "formation_energy_eV": {"HSE06": 3.34, "HISS": 4.04, "r²SCAN": 3.12}, "in_HSE06": {"net_spin_moment_mu_B": 0, "atoms": [{"atom": "Si131", "bonds_angstrom": {"Si148": 2.361, "Si141": 2.364, "Si129": 2.479}, "bond_angles_degrees": [99.4, 100.3, 107.5], "iao_charge": -0.02, "iao_charge_in_the_clean_stack": 0.0}, {"atom": "Si140", "bonds_angstrom": {"Si150": 2.361, "Si145": 2.363, "Si130": 2.478}, "bond_angles_degrees": [99.4, 100.4, 107.6], "iao_charge": -0.02, "iao_charge_in_the_clean_stack": 0.0}, {"atom": "Ge115", "bonds_angstrom": {"Ge105": 2.441, "Ge108": 2.443, "Si128": 2.524}, "bond_angles_degrees": [100.2, 100.7, 101.4], "iao_charge": -0.05, "iao_charge_in_the_clean_stack": -0.04}, {"atom": "Ge116", "bonds_angstrom": {"Ge101": 2.441, "Ge110": 2.444, "Si126": 2.524}, "bond_angles_degrees": [100.2, 100.6, 101.4], "iao_charge": -0.06, "iao_charge_in_the_clean_stack": -0.04}], "distances_across_the_defect_angstrom": {"Ge115–Ge116": 2.93, "Si131–Si140": 3.0, "Si131–Ge116": 3.48, "Si140–Ge115": 3.48, "Si131–Ge115": 3.49, "Si140–Ge116": 3.49}, "largest_move_of_a_host_atom_angstrom": {"within 5 Å": 0.46, "beyond": 0.16}, "localised_orbitals": [{"eV": 0.04, "spin": "both", "filling": 0.0, "share_on_the_near_atoms": 0.59, "largest_shares": {"Si131": 0.15, "Si140": 0.15, "Si129": 0.05, "Si130": 0.05}}, {"eV": 0.08, "spin": "both", "filling": 0.0, "share_on_the_near_atoms": 0.56, "largest_shares": {"Ge115": 0.13, "Ge116": 0.13, "Si126": 0.06, "Si128": 0.06}}], "included_correction_for_periodic_images_eV": 0.0, "near_atoms_angstrom": {"Ge116": [1.39, 0.48, -1.37], "Ge115": [-1.39, -0.47, -1.37], "Si131": [-0.48, 1.42, 1.41], "Si140": [0.48, -1.42, 1.41], "Si129": [-1.17, 3.38, 0.06], "Si130": [1.17, -3.38, 0.06], "Si128": [-3.39, -1.17, -0.01], "Si126": [3.39, 1.17, -0.01], "Si148": [-2.41, 1.18, 2.75], "Si150": [2.41, -1.18, 2.75], "Si141": [1.2, 2.4, 2.75], "Si145": [-1.2, -2.4, 2.75], "Ge110": [2.4, -1.18, -2.86], "Ge108": [-2.4, 1.18, -2.86], "Ge105": [-1.19, -2.4, -2.86], "Ge101": [1.19, 2.4, -2.86], "Ge120": [-0.58, -4.21, -1.37]}}, "change of HSE06's formation energy in a cell of twice the area, eV": -0.02, "higher_forms_without_the_electronic_search": {"r²SCAN": [{"eV_higher": 0.18, "net_spin_moment_mu_B": 0}]}}, {"charge": "−1", "formation_energy_eV": {"HSE06": 3.19, "HISS": 3.99, "r²SCAN": 2.84}, "in_HSE06": {"net_spin_moment_mu_B": 1, "atoms": [{"atom": "Si131", "bonds_angstrom": {"Si148": 2.352, "Si141": 2.359, "Si129": 2.396}, "bond_angles_degrees": [102.0, 103.0, 105.0], "iao_charge": -0.15, "iao_charge_in_the_clean_stack": 0.0}, {"atom": "Si140", "bonds_angstrom": {"Si150": 2.352, "Si145": 2.359, "Si130": 2.396}, "bond_angles_degrees": [101.9, 103.0, 105.0], "iao_charge": -0.15, "iao_charge_in_the_clean_stack": 0.0}, {"atom": "Ge115", "bonds_angstrom": {"Ge108": 2.452, "Ge105": 2.454, "Si128": 2.531}, "bond_angles_degrees": [99.3, 99.4, 100.7], "iao_charge": -0.01, "iao_charge_in_the_clean_stack": -0.04}, {"atom": "Ge116", "bonds_angstrom": {"Ge110": 2.451, "Ge101": 2.454, "Si126": 2.531}, "bond_angles_degrees": [99.3, 99.4, 100.7], "iao_charge": -0.01, "iao_charge_in_the_clean_stack": -0.04}], "distances_across_the_defect_angstrom": {"Ge115–Ge116": 2.82, "Si131–Si140": 3.34, "Si131–Ge115": 3.42, "Si140–Ge116": 3.43, "Si140–Ge115": 3.44, "Si131–Ge116": 3.45}, "largest_move_of_a_host_atom_angstrom": {"within 5 Å": 0.52, "beyond": 0.18}, "hirshfeld_spins": {"Si131": 0.21, "Si140": 0.21, "Si130": 0.05, "Si129": 0.05}, "hyperfine_couplings_MHz": [{"atom": "Si131", "isotope": "Si-29", "isotropic": -353.5, "principal_values": [-401.7, -331.1, -327.8]}, {"atom": "Si140", "isotope": "Si-29", "isotropic": -353.5, "principal_values": [-401.6, -331.1, -327.8]}, {"atom": "Si130", "isotope": "Si-29", "isotropic": -44.1, "principal_values": [-54.6, -39.9, -37.7]}, {"atom": "Si129", "isotope": "Si-29", "isotropic": -44.0, "principal_values": [-54.6, -39.9, -37.7]}], "localised_orbitals": [{"eV": -0.42, "spin": "down", "filling": 1.0, "share_on_the_near_atoms": 0.4, "largest_shares": {"Si140": 0.07, "Si131": 0.07, "Ge116": 0.04, "Ge115": 0.04}}, {"eV": -0.28, "spin": "up", "filling": 1.0, "share_on_the_near_atoms": 0.51, "largest_shares": {"Si131": 0.14, "Si140": 0.13, "Si129": 0.04, "Si130": 0.04}}, {"eV": 0.31, "spin": "down", "filling": 0.0, "share_on_the_near_atoms": 0.56, "largest_shares": {"Ge115": 0.1, "Ge116": 0.1, "Si126": 0.05, "Si128": 0.05}}, {"eV": 0.32, "spin": "up", "filling": 0.0, "share_on_the_near_atoms": 0.54, "largest_shares": {"Ge115": 0.13, "Ge116": 0.13, "Si126": 0.07, "Si128": 0.07}}, {"eV": 0.36, "spin": "down", "filling": 0.0, "share_on_the_near_atoms": 0.58, "largest_shares": {"Si131": 0.12, "Si140": 0.12, "Ge115": 0.04, "Ge116": 0.04}}], "included_correction_for_periodic_images_eV": 0.03, "near_atoms_angstrom": {"Ge115": [-1.34, -0.44, -1.33], "Ge116": [1.34, 0.44, -1.34], "Si131": [-0.55, 1.58, 1.31], "Si140": [0.54, -1.58, 1.31], "Si128": [-3.37, -1.13, 0.01], "Si126": [3.37, 1.13, 0.01], "Si130": [1.22, -3.51, 0.08], "Si129": [-1.22, 3.51, 0.08], "Si141": [1.15, 2.41, 2.72], "Si145": [-1.15, -2.41, 2.72], "Si150": [2.39, -1.23, 2.73], "Si148": [-2.4, 1.23, 2.73], "Ge105": [-1.17, -2.38, -2.83], "Ge101": [1.18, 2.38, -2.83], "Ge108": [-2.39, 1.19, -2.83], "Ge110": [2.39, -1.19, -2.83], "Ge120": [-0.56, -4.22, -1.37]}}, "change of HSE06's formation energy in a cell of twice the area, eV": 0.01, "higher_forms_without_the_electronic_search": {"HSE06": [{"eV_higher": 0.12, "net_spin_moment_mu_B": 3}], "r²SCAN": [{"eV_higher": 0.1, "net_spin_moment_mu_B": 3}]}}, {"charge": "−2", "formation_energy_eV": {"HSE06": 3.36, "HISS": 4.35, "r²SCAN": 2.78}, "in_HSE06": {"net_spin_moment_mu_B": 2, "atoms": [{"atom": "Si131", "bonds_angstrom": {"Si148": 2.362, "Si141": 2.364, "Si129": 2.408}, "bond_angles_degrees": [101.1, 101.5, 104.8], "iao_charge": -0.11, "iao_charge_in_the_clean_stack": 0.0}, {"atom": "Si140", "bonds_angstrom": {"Si150": 2.363, "Si145": 2.364, "Si130": 2.408}, "bond_angles_degrees": [101.0, 101.5, 104.7], "iao_charge": -0.11, "iao_charge_in_the_clean_stack": 0.0}, {"atom": "Ge115", "bonds_angstrom": {"Ge105": 2.465, "Ge108": 2.466, "Si128": 2.489}, "bond_angles_degrees": [96.4, 99.1, 99.2], "iao_charge": -0.1, "iao_charge_in_the_clean_stack": -0.04}, {"atom": "Ge116", "bonds_angstrom": {"Ge101": 2.464, "Ge110": 2.465, "Si126": 2.49}, "bond_angles_degrees": [96.4, 99.1, 99.1], "iao_charge": -0.1, "iao_charge_in_the_clean_stack": -0.04}], "distances_across_the_defect_angstrom": {"Ge115–Ge116": 2.96, "Si131–Si140": 3.23, "Si140–Ge115": 3.32, "Si131–Ge116": 3.33, "Si131–Ge115": 3.33, "Si140–Ge116": 3.33}, "largest_move_of_a_host_atom_angstrom": {"within 5 Å": 0.48, "beyond": 0.1}, "hirshfeld_spins": {"Si131": 0.22, "Si140": 0.22, "Ge115": 0.18, "Ge116": 0.18}, "hyperfine_couplings_MHz": [{"atom": "Si140", "isotope": "Si-29", "isotropic": -185.9, "principal_values": [-208.1, -175.8, -174.0]}, {"atom": "Si131", "isotope": "Si-29", "isotropic": -185.7, "principal_values": [-207.9, -175.5, -173.6]}, {"atom": "Ge115", "isotope": "Ge-73", "isotropic": -106.5, "principal_values": [-112.5, -104.1, -103.0]}, {"atom": "Ge116", "isotope": "Ge-73", "isotropic": -105.2, "principal_values": [-111.0, -102.8, -101.7]}], "localised_orbitals": [{"eV": -0.32, "spin": "up", "filling": 1.0, "share_on_the_near_atoms": 0.41, "largest_shares": {"Si140": 0.07, "Si131": 0.06, "Ge116": 0.04, "Ge115": 0.04}}, {"eV": -0.14, "spin": "down", "filling": 1.0, "share_on_the_near_atoms": 0.5, "largest_shares": {"Si140": 0.09, "Si131": 0.08, "Ge116": 0.06, "Ge115": 0.06}}, {"eV": -0.05, "spin": "up", "filling": 1.0, "share_on_the_near_atoms": 0.52, "largest_shares": {"Si131": 0.13, "Si140": 0.13, "Si129": 0.04, "Si130": 0.04}}, {"eV": 0.05, "spin": "up", "filling": 1.0, "share_on_the_near_atoms": 0.52, "largest_shares": {"Ge115": 0.12, "Ge116": 0.12, "Si126": 0.06, "Si128": 0.06}}, {"eV": 0.54, "spin": "down", "filling": 0.0, "share_on_the_near_atoms": 0.55, "largest_shares": {"Si140": 0.09, "Si131": 0.09, "Ge115": 0.06, "Ge116": 0.06}}, {"eV": 0.57, "spin": "down", "filling": 0.0, "share_on_the_near_atoms": 0.54, "largest_shares": {"Ge115": 0.08, "Ge116": 0.08, "Si131": 0.07, "Si140": 0.07}}], "included_correction_for_periodic_images_eV": 0.14, "near_atoms_angstrom": {"Ge115": [-1.4, -0.47, -1.21], "Ge116": [1.4, 0.47, -1.21], "Si140": [0.51, -1.53, 1.29], "Si131": [-0.51, 1.53, 1.29], "Si128": [-3.47, -1.17, -0.01], "Si126": [3.47, 1.17, -0.02], "Si130": [1.19, -3.5, 0.07], "Si129": [-1.18, 3.5, 0.07], "Si145": [-1.17, -2.41, 2.7], "Si150": [2.38, -1.22, 2.7], "Si141": [1.17, 2.41, 2.7], "Si148": [-2.38, 1.22, 2.7], "Ge108": [-2.39, 1.13, -2.8], "Ge105": [-1.22, -2.35, -2.8], "Ge110": [2.39, -1.13, -2.8], "Ge101": [1.22, 2.35, -2.8], "Ge120": [-0.58, -4.22, -1.38]}}, "change of HSE06's formation energy in a cell of twice the area, eV": 0.0, "higher_forms_without_the_electronic_search": {"r²SCAN": [{"eV_higher": 0.03, "net_spin_moment_mu_B": 2}, {"eV_higher": 0.07, "net_spin_moment_mu_B": 0}]}}], "charges_tried_and_not_held": {"HSE06": {"−3": "an electron lay in the stack's own empty states, wholly or in part"}, "r²SCAN": {"+2": "a hole lay in the stack's own filled states, wholly or in part", "+1": "a hole lay in the stack's own filled states, wholly or in part", "−3": "an electron lay in the stack's own empty states, wholly or in part", "−4": "an electron lay in the stack's own empty states, wholly or in part"}}, "agreement_of_the_functionals": {"formation_energies_of_one_sign": "3 of 3"}, "run_times": ["r²SCAN relaxation in our DFT code, 2 runs (239 to 240 atoms): 79 to 819 s each on 16 vCPUs (AMD EPYC, AMD EPYC 9755).", "search of the defect's forms with the learned potential PET-MAD, 2 runs (239 atoms): 403 to 406 s each on 16 vCPUs (AMD EPYC).", "r²SCAN single point with a search for lower states in our DFT code (240 atoms): 116 s on 32 vCPUs (AMD EPYC).", "r²SCAN rough single points on the proposed forms in our DFT code, 6 runs (239 atoms): 193 to 409 s each on 16 vCPUs (AMD EPYC 9755).", "r²SCAN relaxation in our DFT code, 27 runs (239 atoms): 11 to 45 s each on one H100.", "relaxations with a learned potential, and not DFT, 6 runs (239 atoms): 5 to 12 s each on one shared H100.", "r²SCAN single point with a search for lower states in our DFT code, 3 runs (239 atoms): 17 to 20 s each on one H100.", "HSE06 relaxation in our DFT code (240 atoms): 18 s on one H200.", "HSE06 single point with a search for lower states in our DFT code (240 atoms): 51 s on one H200.", "HSE06 relaxation in our DFT code, 10 runs (239 to 480 atoms): 21 to 139 s each on one H100.", "HSE06 single point with a search for lower states in our DFT code, 7 runs (239 atoms): 52 to 878 s each on one H100.", "HISS single point with a search for lower states in our DFT code, 3 runs (239 atoms): 67 to 188 s each on one H100.", "HISS single point with a search for lower states in our DFT code (240 atoms): 83 s on one H200.", "TASK single point with a search for lower states in our DFT code, 3 runs (239 atoms): 17 to 42 s each on one H100.", "TASK single point with a search for lower states in our DFT code (240 atoms): 118 s on 32 vCPUs (AMD EPYC)."]}